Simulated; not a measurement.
{"formula": "Mg2Ge", "space_group": "Fm-3m", "property": "thermal expansion", "method": {"name": "the quasi-harmonic approximation to first order (Grüneisen's relation), by finite displacements in r²SCAN", "program": "The DFT code for the forces and stresses, with our own scripts for the phonons and their sums", "known_error": "In our test of r²SCAN on 31 insulators without moments, mostly simple and all bonded in three dimensions, the mean coefficient near 300 K was typically 9% from the measured one, and nine in ten were within 20%."}, "notes": ["The phonons are frozen waves at 2 special wavevectors, in supercells of up to 12 atoms, with the crystal pulled and pushed by up to 0.8%.", "The modes and the stiffness are kept as at 0 K, so above 300 K a real crystal's coefficient usually rises further than these do.", "The full quasi-harmonic approximation, which lets the crystal soften as it swells, tends to overshoot in insulators. Here the full approximation takes each frequency as a straight line in the strain. In our test on seven cubic crystals, a fifth to a third of its rise over the first-order value came from that simplification.", "In our test, a finer set of wavevectors typically moved the Grüneisen parameter of a group of modes by under 0.1, but by up to 0.4, and its mean frequency by up to 6%.", "The listed modes are at the volume of 0 K, and their Grüneisen parameters are for pressure from all sides. A single mode's is less sure than a group's, above all at a low frequency.", "Left out are defects, melting and other changes of phase, and any anharmonicity beyond the modes' shift with strain.", "A mean coefficient is over the directions, and at one temperature unless a range is named. The bulk moduli are Reuss's bound. Those at 0 and 300 K are the static lattice's at those temperatures' volumes, so they have only the softening that comes from swelling. The modes are grouped by frequency, and their Grüneisen parameters are weighted by heat capacity. Those, the thermal pressures and any compliances are at the volume of 0 K with zero-point motion, and the mean coefficient is the thermal pressure over three times the modulus there.", "Wavevectors q are in the reciprocal axes of the conventional cell."], "caution": "Some of these results are doubtful; see the notes after them.", "structure": {"cell": {"a": 6.367}, "sites": [["Mg", "8c", 0.25, 0.25, 0.25], ["Ge", "4a", 0, 0, 0]], "relaxed_in": "r²SCAN", "starting_structure": "a measured one from the Crystallography Open Database"}, "values": {"mean_linear_expansion_at_300_K_1e-6_per_K": 14.9, "mean_linear_expansion_by_temperature_1e-6_per_K": {"100 K": 8.4, "200 K": 13.4, "300 K": 14.9, "400 K": 15.4, "500 K": 15.7, "700 K": 15.9, "1000 K": 16.0, "1300 K": null}, "mean_linear_expansion_from_300_to_1000_K_1e-6_per_K": 15.8, "fully_quasi_harmonic_expansion_at_300_K_1e-6_per_K": 15.8, "mean_gruneisen_parameter_at_300_K": 1.37, "mean_frequency_by_third_of_the_modes_cm-1": {"lowest": 122, "middle": 193, "highest": 268}, "gruneisen_parameter_by_third_of_the_modes": {"lowest": 0.9, "middle": 1.7, "highest": 1.5}, "part_of_mean_expansion_by_third_of_the_modes_1e-6_per_K": {"lowest": 3.6, "middle": 6.1, "highest": 5.1}, "thermal_pressure_at_300_K_MPa_per_K": 2.4, "zero_point_swelling_percent_of_volume": 0.71, "volume_at_300_K_Å3_per_atom": 21.85, "density_at_300_K_g_per_cm3": 3.07, "static_bulk_modulus_GPa": 56, "bulk_modulus_at_0_K_GPa": 54, "bulk_modulus_at_300_K_GPa": 53, "heat_capacity_at_constant_pressure_at_300_K_J_per_K_mol_atoms": 23.5, "specific_heat_at_300_K_J_per_g_K": 0.581, "calculated_wavevectors": [{"at": "q = (1/4, 1/4, 1/4)", "percent_of_zone": 25.0, "modes_as_cm-1_and_gruneisen_parameter": [[72, 0.7], [72, 0.7], [128, 1.3], [218, 1.45], [220, 1.69], [220, 1.69], [245, 1.53], [245, 1.53], [294, 1.17]]}, {"at": "q = (3/4, 1/4, 1/4)", "percent_of_zone": 75.0, "modes_as_cm-1_and_gruneisen_parameter": [[111, 0.9], [126, 0.9], [159, 1.1], [175, 1.69], [184, 1.65], [196, 1.78], [255, 1.69], [256, 1.76], [302, 1.16]]}]}, "measured": ["The measured bulk modulus is 54.6 GPa (quoted by Jin et al., RSC Advances, 2016).", "The measured linear thermal expansion is 15 × 10⁻⁶/K, at 300 K (quoted by Chernatynskiy and Phillpot, Physical Review B, 2015).", "The measured Grüneisen parameter is 1.46, at 295 K, from thermal expansion and calorimetry, on a polycrystal (Bessas et al., Journal of Physics: Condensed Matter, 2014).", "Measured: Grüneisen parameter 1.38 (high-temperature value, thermal expansion).", "Measured: bulk modulus 54.6 GPa (Voigt average from measured stiffnesses).", "Measured: density 3.08 g/cm³ (antifluorite).", "Measured: density 3.09 g/cm³ (298 K).", "Measured: heat capacity 16.62 cal/(mol K) (298 K).", "Measured: linear thermal expansion coefficient 15 10⁻⁶/K (300 K, quoted from Chung et al.).", "Measured: linear thermal expansion coefficient 15 10⁻⁶/K (300 K)."], "ground_state": {"method": "r²SCAN", "program": "dft", "energy_above_hull_meV_per_atom": 0, "magnetic_order": "none"}, "notes_on_the_results": {"notes": ["The wavevectors were chosen by the learned potentials PET-OMAD and PET-MAD, which give 17.2 and 16.7 × 10⁻⁶/K for the mean coefficient at 300 K, on structures that the potentials relaxed and DFT didn't. In our tests such a set typically missed a denser one's mean coefficient by 1%, and one time in ten by 4%.", "By 1300 K its mean length has changed by over 1.7%, beyond which this first-order theory isn't trusted. At face value, and if the crystal stays solid, its mean coefficient is 16.1 × 10⁻⁶/K at 1300 K, which isn't counted as a result.", "No mode at these wavevectors has a negative Grüneisen parameter.", "In DFT the crystal has no imaginary mode at the wavevectors that were calculated for these numbers, near the volume that zero-point motion gives it. It is stable throughout the zone in the learned potentials PET-OMAD, PET-MAD and PET-OMat, on structures that the potentials relaxed and DFT didn't.", "A separate calculation of its harmonic spectrum, by frozen waves, found no imaginary mode at its own wavevectors.", "The remaining notes are on the crystal's structure and ground state.", "In r²SCAN, a gap as narrow as this crystal's is often half the real one, or less."]}, "run_times": {"this_property": ["The learned potential PET-OMAD, relaxation, and quasi-harmonic phonons in supercells (3-atom unit cell): 31 s on 4 vCPUs (AMD EPYC).", "The learned potential PET-MAD, relaxation, and quasi-harmonic phonons in supercells (3-atom unit cell): 32 s on 4 vCPUs (AMD EPYC).", "The learned potential PET-OMat, relaxation, and quasi-harmonic phonons in supercells (3-atom unit cell): 32 s on 4 vCPUs (Intel Xeon).", "r²SCAN single point, 6 runs (3 atoms, 9×9×9 k-mesh): 3 to 4 s each on 4 vCPUs (AMD EPYC), summing to 19 s.", "r²SCAN single point, 10 runs (12 atoms, 216 k-points): 10 to 16 s each on 16 vCPUs (AMD EPYC), summing to 2.0 min.", "Together these used 40 vCPU-minutes."]}}